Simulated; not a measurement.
{"formula": "BaIrIn5", "space_group": "P4/mmm", "property": "Mössbauer parameters", "of": {"nucleus": "193Ir"}, "method": {"name": "r²SCAN", "program": "dft", "known_error": "These runs use's own PAW data, which differ from the ground state's."}, "notes": ["Spin–orbit coupling is left out, which can move the gradients at and beside Ir and In. In our tests it moved some heavy elements' by next to nothing, and Bi's in Bi₂Se₃ by over half."], "values": {"sites": {"Ir": {"isomer_shift_mm_per_s": -0.64, "quadrupole_splitting_mm_per_s": -0.25, "Vzz_1e21_V_per_m2": -1.59, "asymmetry": 0, "Vzz_axis": "along c"}}}, "structure": {"cell": {"a": 4.803, "c": 7.864}, "sites": [["Ba", "1a", 0, 0, 0], ["Ir", "1b", 0, 0, 0.5], ["In", "1c", 0.5, 0.5, 0], ["In", "4i", 0, 0.5, 0.3139]], "relaxed_in": "r²SCAN", "starting_structure": "a calculated one from the Alexandria database"}, "ground_state": {"method": "r²SCAN", "program": "dft", "energy_above_hull_meV_per_atom": 93, "magnetic_order": "none"}, "notes_on_the_results": {"notes": ["The parameters are for atoms at rest. Velocities are for the γ ray of 73 keV. The splitting has the sign of eQVzz, for the ground level's tabulated quadrupole moment Q of +751 mb (Stone, IAEA, INDC(NDS)-0833, 2021).", "At Ir, a coarser mesh of k-points changes the quadrupole splitting by 0.02 mm/s.", "By Löwdin's projections in the DFT code, Ir's d orbitals hold 8.21 electrons, and dxy + dx²−y² − (dxz + dyz)/2 − dz² is −0.07, with z along the axis of Vzz. These counts move charge from anions to cations, so they compare only between sites with like neighbours, and to about 0.03 electron. A positive imbalance makes Vzz more positive, but uneven p orbitals, which aren't counted, often outweigh it.", "The isomer shift is against Ir metal, from the density at the nucleus by a straight line that is fitted to the measured shifts of 7 sites. So few sites make the known error itself unsure, and five of them are complex ions, which we calculated in salts of our own choice."]}, "run_times": {"this_property": ["r²SCAN single point with electric field gradients (7 atoms, 2,268 k-points): 56 s on 4 vCPUs (Intel Xeon).", "r²SCAN single point with electric field gradients on a coarser k-mesh as a check (7 atoms, 1,000 k-points): 17 s on 4 vCPUs (Intel Xeon).", "r²SCAN single point (7 atoms, 500 k-points): 32 s on 4 vCPUs (Intel Xeon).", "Together these used 7.0 vCPU-minutes."]}}